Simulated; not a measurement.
{"formula": "In3AsTeSe2", "space_group": "Cm", "property": "large polarons", "method": {"name": "r²SCAN+rVV10, by Fröhlich's model and Feynman's solution of it, from the band masses, the Born charges and the vibrations at Γ, with the response to a field in r²SCAN", "program": "dft", "known_error": "In our tests on six simple semiconductors and halides, the electrons' coupling lay within 20% of the value that follows from measurements in five (listed by Devreese, arXiv:cond-mat/0004497) and was half of it in CuCl (whose measured phonon we took from memory), and holes, edges of d or f bands and compounds of Pb, Bi or Po weren't tested."}, "notes": ["Masses are in electron masses, at the polar phonons' energy from each band edge, and α is the Fröhlich coupling. The model leaves out short-range forces, which can trap a carrier whatever its α.", "Here k is in the reciprocal vectors of the cell that is given.", "The remaining notes are on the crystal's structure and ground state.", "Without spin–orbit coupling, a narrow gap in r²SCAN+rVV10 of a compound of Sb, Te, Hg or Tl can be too wide as well as too narrow."], "caution": "Some of these results are doubtful; see the notes after them.", "values": {"electron_frohlich_coupling": null, "electron_polaron_binding_meV": null, "electron_polaron_mass_m_e": null, "hole_frohlich_coupling": null, "hole_polaron_binding_meV": null, "hole_polaron_mass_m_e": null, "mean_longitudinal_polar_phonon_meV": null}, "structure": {"cell": {"a": 13.888, "b": 4.24, "c": 7.481, "beta": 99.71}, "sites": [["In", "2a", 0, 0, 0], ["In", "2a", 0.2327, 0, 0.7731], ["In", "2a", 0.4925, 0, 0.5147], ["As", "2a", 0.4253, 0, 0.8196], ["Te", "2a", 0.9032, 0, 0.3054], ["Se", "2a", 0.1843, 0, 0.0843], ["Se", "2a", 0.683, 0, 0.5559]], "relaxed_in": "r²SCAN+rVV10", "starting_structure": "a calculated one, made by putting other elements into a structure from the Materials Project or the Crystallography Open Database and relaxing it with the learned potential PET-OMat"}, "ground_state": {"method": "r²SCAN+rVV10", "program": "dft", "energy_above_hull_meV_per_atom": 22, "magnetic_order": "none"}, "notes_on_the_results": {"notes": ["A polar vibration is so soft that the coupling depends on small errors in the forces. The lowest polar one lies at 28 cm⁻¹, and its kinetic energy is 62% Se, 27% In and 11% As. Adding (2.5 meV)² to the square of each vibration's energy changes the coupling by more than our limit of 8%.", "ε∞ is 8.40 and ε₀ is 13.0, and 1/ε∞ − 1/ε₀, as a mean over directions, is 0.0411. The longitudinal polar modes that screen most lie between 4 and 30 meV. One mean stands for them only roughly. Of all this, only ε∞ counts as a value.", "Electrons, at Γ: the conductivity mass is 0.10, and α uses ⟨√m⟩² = 0.11. Summed over the polar modes, α is 0.43, and with a mean phonon of 15 meV the length √(ħ/2mω) is 48.5 Å. The polaron is bound by 6.6 meV, and its mass is 0.11. None of these numbers for the electrons counts as a value, since they rest on that soft vibration.", "Holes, at a point near k = (0.67, 0, −0.25): the conductivity mass is 0.73, and α uses ⟨√m⟩² = 1.1. Summed over the polar modes, α is 1.23, and with a mean phonon of 16 meV the length √(ħ/2mω) is 14.7 Å. The polaron is bound by 20.6 meV, and its mass is 1.1. With the band's anisotropy, the coupling is taken to add to the polaron's mass as α = 2.07 would in a round band. By direction and band, the masses run from about 0.30 to 6.5 or more, so one mass stands for them only roughly. None of these numbers for the holes counts as a value, since they rest on that soft vibration.", "Spin–orbit coupling is left out. Where an edge is made of the levels of In or As or Te or Se, other than s levels, it can change that carrier's mass severalfold, and the other values change with the mass.", "With so narrow a calculated gap, ε∞ and a light band's mass can be far off, and the polarons' values with them."]}, "run_times": {"this_property": ["r²SCAN+rVV10 finite-difference Γ-point phonons with their ground state (7 atoms, 200 k-points): 5.1 min on 16 vCPUs (Intel Xeon).", "r²SCAN DFPT permittivity and Born charges with their ground state (7 atoms, 200 k-points, further k-points of its own for the field's response): 4.3 min on 16 vCPUs (Intel Xeon).", "r²SCAN+rVV10 single point with band energies, 2 runs (7 atoms, 120 k-points): 7 s (bands at 105 k-points) and 24 s (bands at 197 k-points) on 16 vCPUs.", "r²SCAN+rVV10 single point with band energies (7 atoms, 120 k-points, bands at 1 k-point): 23 s on 4 vCPUs (Intel Xeon).", "Together these used 2.7 vCPU-hours."]}}